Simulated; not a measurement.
{"formula": "RbHPo", "space_group": "Amm2", "property": "electric field gradients and quadrupole couplings", "method": {"name": "r²SCAN+rVV10", "program": "dft", "known_error": "In our tests on 74 crystals, 83 quadrupole couplings of various elements lay typically 10% from the measured ones, and within 25% four times in five, though small ones can be far off."}, "notes": ["The gradients are for atoms at rest. Vzz is the tensor's principal value of largest size. A coupling is the size of eQVzz/h, for the isotope's tabulated quadrupole moment Q (Stone, IAEA, INDC(NDS)-0833, 2021). A site's number counts its element's sites in the structure's order.", "Spin–orbit coupling is left out, which can move the gradients at and beside Po. In our tests it moved some heavy elements' by next to nothing, and Bi's in Bi₂Se₃ by over half.", "We haven't compared a gradient at Po with measurement, so the known error doesn't cover it.", "Our tests had no ²H.", "The remaining notes are on the crystal's structure and ground state.", "Rough estimates, from structures that learned potentials relaxed, put some other structures of this formula higher, and DFT didn't calculate them.", "Nearly all the compounds of Po from which the hull is built are copies of like elements' compounds, so a missing competing phase is likelier than usual."], "caution": "Some of these results are doubtful; see the notes after them.", "structure": {"cell": {"a": 6.46, "b": 6.028, "c": 10.148}, "sites": [["Rb", "2a", 0, 0, 0], ["Rb", "2b", 0.5, 0, 0.3244], ["H", "4d", 0, 0.0625, 0.3002], ["Po", "4c", 0.2498, 0, 0.6619]], "relaxed_in": "r²SCAN+rVV10", "starting_structure": "a guess, made by putting other elements into another crystal's structure, with its cell estimated from like compounds, by learned potentials and a fit to DFT's volumes"}, "values": {"sites": {"Rb1": {"Vzz_1e21_V_per_m2": 0.96, "asymmetry": 0.03, "Vzz_axis": "along a", "isotope": "87Rb", "quadrupole_coupling_size_MHz": 3.09, "highest_NQR_line_MHz": 1.54}, "Rb2": {"Vzz_1e21_V_per_m2": 0.84, "asymmetry": 0.72, "Vzz_axis": "along a (towards a neighbouring H)", "isotope": "87Rb", "quadrupole_coupling_size_MHz": 2.71, "highest_NQR_line_MHz": 1.47}, "H": {"Vzz_1e21_V_per_m2": 3.01, "asymmetry": 0.0, "isotope": "2H", "quadrupole_coupling_size_MHz": 0.208, "highest_NQR_line_MHz": 0.156}, "Po": {"Vzz_1e21_V_per_m2": 171, "asymmetry": 0.06}}}, "ground_state": {"method": "r²SCAN+rVV10", "program": "dft", "energy_above_hull_meV_per_atom": 16, "magnetic_order": "none"}, "notes_on_the_results": {"notes": ["At Rb2, a coarser mesh of k-points changes the gradient by 5%.", "At H and Po, a coarser mesh of k-points may change the gradient by up to a quarter, or by 0.04 × 10²¹ V/m² where it is small."]}, "run_times": {"this_property": ["r²SCAN+rVV10 single point with electric field gradients, 2 runs (6 atoms): 18 s (1,024 k-points) and 19 s (2,156 k-points) on 16 vCPUs (Intel Xeon)."]}}